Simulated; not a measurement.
{"series": "HfO2 with 1 X on cation sites and 1 anion vacancy, in a cell of 32 formula units, as a (001) film at -3% strain", "what_changes": "the element X", "about": "These values are gathered from the members' own records, and the series may have further members that aren't given here. A pair of members is compared in the methods that have both. The methods disagree on it if two put it in opposite orders, each by more than any stated margin, and it's otherwise too close to tell if one is within that margin. Signs are counted likewise. A percentage is null where the mean size is within the margin. Agreement between methods doesn't show that they're right.", "quantities": [{"quantity": "the monoclinic (P2₁/c) phase's energy over that of the polar phase in the film's named orientation, in meV per formula unit"}, {"quantity": "the tetragonal (P4₂/nmc) phase's energy over that of the polar phase in the film's named orientation, in meV per formula unit"}, {"quantity": "the best-oriented polar phase's energy over that of the polar phase in the film's named orientation, in meV per formula unit"}, {"quantity": "the polar phase's gap, in eV", "methods_and_checks": ["DFT, from structures that the learned potential PET-MAD proposed. Each semilocal functional has its own relaxations, and any other method is a single point on those of r²SCAN+rVV10. A film is a bulk cell, strained from its own composition's stress-free polar phase. The gap counts a defect's level. The nearest checks against measurements follow. The HSE06 gap, against a film of Hf0.5Zr0.5O2: 6% too high on 1 value (mark 10%). This met our marks."], "agreement": {"margin": 0.03, "all methods": {"on_each_pair's_order": {"agree": 5, "disagree": 0, "too_close_to_tell": 1}}}}, {"quantity": "the barrier to uniform reversal by the tetragonal structure, in meV per formula unit"}, {"quantity": "the barrier to uniform reversal across the cation planes, in meV per formula unit"}, {"quantity": "the barrier on the lowest free path found, in meV per formula unit"}, {"quantity": "the polarisation that reverses by the tetragonal structure, in μC/cm²", "methods_and_checks": ["DFT, from structures that the learned potential PET-MAD proposed. Each semilocal functional has its own relaxations, and any other method is a single point on those of r²SCAN+rVV10. A film is a bulk cell, strained from its own composition's stress-free polar phase. The nearest checks against measurements follow, for r²SCAN+rVV10. The polarisation by the tetragonal route, against spontaneous ones inferred from Y-doped HfO2 films: 12% off on 3 values (mark 20%). This met our marks. That polarisation, against √3 times the remanent one of (111) HfO2 films with Ce, Y or Zr: 2.1 times as large on 5 values (mark 20%); the changes are 46% off; 2 of 2 go the right way. This missed our marks. A remanent value counts only the part of a film that is polar and switches."], "agreement": {"margin": 0.3, "all methods": {"on_each_pair's_order": {"agree": 5, "disagree": 0, "too_close_to_tell": 1}}}}, {"quantity": "the polarisation that reverses across the cation planes, in μC/cm²", "methods_and_checks": ["DFT, from structures that the learned potential PET-MAD proposed. Each semilocal functional has its own relaxations, and any other method is a single point on those of r²SCAN+rVV10. A film is a bulk cell, strained from its own composition's stress-free polar phase. The nearest checks against measurements follow, for r²SCAN+rVV10. The polarisation by the tetragonal route, against spontaneous ones inferred from Y-doped HfO2 films: 12% off on 3 values (mark 20%). This met our marks. That polarisation, against √3 times the remanent one of (111) HfO2 films with Ce, Y or Zr: 2.1 times as large on 5 values (mark 20%); the changes are 46% off; 2 of 2 go the right way. This missed our marks. A remanent value counts only the part of a film that is polar and switches."], "agreement": {"margin": 0.3, "all methods": {"on_each_pair's_order": {"agree": 5, "disagree": 0, "too_close_to_tell": 1}}}}]}